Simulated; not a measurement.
{"formula": "TlNpSe2Cl", "space_group": "P2_1/m", "property": "effective masses", "method": {"name": "r²SCAN+rVV10 without spin–orbit coupling or phonons, as the bare bands' conductivity masses, averaged over each edge's carriers at 300 K", "program": "The DFT code and BoltzTraP2 26.3.1", "known_error": "We have no test on magnets or on bands as narrow as its electrons', whose masses depend strongly on the functional, and whose real carriers often hop as small polarons."}, "notes": ["A carrier's mass is the harmonic mean over directions.", "The distance to the next band is the least at one k-point, among the states within 0.1 eV of the edge.", "The moments are held in their order, which a real crystal may have lost at 300 K. Another order, even of nearly the same energy, can halve or double a heavy mass.", "Values are capped at 50 mₑ. A heavier mass is only rough, and the interpolation's noise can make it far too light.", "In reality an actinide's 5f bands are much changed by spin–orbit coupling and by correlation, which are left out, so the figures for any edge that is made of them are only a rough guide.", "The remaining notes are on the crystal's structure and ground state.", "A partly filled 5f shell has several states in r²SCAN, and a calculation can end in one that is up to 0.1 eV per atom above the lowest, with another gap and another ranking of the magnetic orders.", "The ground state's moments on neptunium are the spins alone, without the orbital moments that spin–orbit coupling brings. The real moments on neptunium, and their order, may be quite different, or they may vanish.", "r²SCAN puts the filled 5f levels of neptunium too high and the empty ones too low, so the real gap may be much wider than r²SCAN's.", "With spin–orbit coupling a gap in r²SCAN+rVV10 is usually too narrow, so it needn't be nearer the real one than the gap without.", "r²SCAN+rVV10 can choose the wrong magnetic order, or give one to a crystal that really has none."], "caution": "Some of these results are doubtful; see the notes after them.", "structure": {"cell": {"a": 8.747, "b": 4.145, "c": 8.922, "beta": 105.93}, "sites": [["Tl", "2e", 0.1884, 0.25, 0.2531], ["Np", "2e", 0.685, 0.25, 0.164], ["Se", "2e", 0.1165, 0.25, 0.8756], ["Se", "2e", 0.5402, 0.25, 0.8312], ["Cl", "2e", 0.7968, 0.25, 0.4625]], "relaxed_in": "r²SCAN+rVV10", "starting_structure": "a calculated one from the Alexandria database"}, "values": {"electron_mass_mₑ": 8.4, "electron_masses_by_direction_mₑ": {"along b": 3.6, "at 2° from c": 18, "at 2° from the normal to the bc plane": 38}, "electron_density_of_states_mass_mₑ": 11, "effective_density_of_conduction_states_at_300_K_per_cm3": 9.3e+20, "distance_to_the_next_conduction_band_of_its_spin_eV": 0.0, "hole_mass_mₑ": 2.4, "hole_masses_by_direction_mₑ": {"along b": 1.5, "along c": 1.8, "normal to the bc plane": "over 50"}, "hole_density_of_states_mass_mₑ": 3.8, "effective_density_of_valence_states_at_300_K_per_cm3": 1.9e+20, "distance_to_the_next_valence_band_of_its_spin_eV": 0.0}, "ground_state": {"method": "r²SCAN+rVV10", "program": "dft", "energy_above_hull_meV_per_atom": 64, "magnetic_order": "antiferromagnetic"}, "notes_on_the_results": {"notes": ["Holes: 1.49 mₑ along b, 1.77 along c and 140 normal to the bc plane, with a harmonic mean of 2.41. Their density-of-states mass, with all bands and valleys, is 3.80 mₑ. At the edge's own wavevector, the next band of its spin lies 0.10 eV lower. Among the states within 0.1 eV of the edge, that vertical distance falls to zero.", "The gap of these bands, 0.90 eV, is well under HSE06's, 1.81, so their edges may be other states than the real ones, or have other shapes.", "The magnetic cell is twice as large as the crystal's primitive cell. That folds the bands, so the next band can be the same one, brought from another wavevector.", "The remaining notes are on the crystal's structure and ground state.", "The crystal's relaxation moved far from the starting structure.", "The ground state's band edges weren't searched for again with spin–orbit coupling, so its gap with that may be too wide."]}, "run_times": {"this_property": ["r²SCAN+rVV10 single point with band energies, 7 runs (20 atoms, 72 k-points, spin-polarised): from 8.3 min (bands at 176 k-points) to 14 min (bands at 2 k-points) on 16 vCPUs (AMD EPYC), summing to 77 min.", "BoltzTraP2, band interpolation and Boltzmann transport (20 atoms, 22 bands, 483 irreducible k-points): 20 s on 4 vCPUs (AMD EPYC).", "Together these used 21 vCPU-hours."]}}